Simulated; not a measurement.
{"formula": "La8SiBi5", "space_group": "I-4", "property": "magnetic ground state among collinear orders", "method": {"name": "r²SCAN+rVV10", "program": "dft", "known_error": "On metals with no moment on V to Ni or in an f shell in our tests, it told rightly whether a magnet has a net moment or is an antiferromagnet in 4 of 7, gave moments to 7 of 18 that have no magnetic order, and made weak magnets' moments several times too large. Its competing phases and elements may have used any of our builds. Put on one zero, their energies agreed within 0.13 meV per atom in nine of ten, but about one magnetic run in fifty ended in another state."}, "notes": ["The moments are spins alone, and a site's is that within a sphere whose radius is about 0.4 of its atom's shortest bond.", "A label such as La1 counts that element's sites, in the structure's order.", "The values with spin–orbit coupling rest on a further run, with no atom moved and the spins started along c. All the others leave it out.", "The polarisation is averaged over about 0.1 eV."], "caution": "Some of these results are doubtful; see the notes after them.", "values": {"magnetic_order": "ferromagnetic", "kind_of_order_is_decided_in_this_method": true, "net_moment_μB_per_formula_unit": 4.01, "magnetisation_T": 0.1, "site_moments_μB": {"La1": 0.23, "La2": 0.17, "Si": -0.05}, "spin_polarisation_at_fermi_level_percent": 4, "with_spin_orbit": {"sizes_of_spin_moments_μB": {"La": 0.2}, "net_spin_moment_μB_per_formula_unit": 3.89}, "without_it_on_the_same_k_points": {"sizes_of_spin_moments_μB": {"La": 0.19}, "net_spin_moment_μB_per_formula_unit": 3.81}, "list_of_orders": [{"order": "parallel spins", "energy_meV_per_magnetic_atom": 0}, {"order": "no moments", "energy_meV_per_magnetic_atom": 6.5}]}, "structure": {"cell": {"a": 9.733, "c": 9.829}, "sites": [["La", "8g", 0.0685, 0.1765, 0.2975], ["La", "8g", 0.0709, 0.3014, 0.9498], ["Si", "2a", 0, 0, 0], ["Bi", "2c", 0, 0.5, 0.25], ["Bi", "8g", 0.1185, 0.2534, 0.6224]], "relaxed_in": "r²SCAN+rVV10", "starting_structure": "a calculated one from the Alexandria database"}, "ground_state": {"method": "r²SCAN+rVV10", "program": "dft", "energy_above_hull_meV_per_atom": 29}, "notes_on_the_results": {"notes": ["By their coarse meshes of k-points, the list's energies can be several meV off.", "DFT often gives a metal weak moments that the real one lacks, so this one's may not be real.", "This is the lowest state found from ten collinear starts. The list's distances and energies, per La, are from rougher runs with fewer k-points, on the structure relaxed from parallel spins. With the two compared states relaxed and with the full k-points, the best other state lies 6.3 meV per La higher."]}}